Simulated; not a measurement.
{"formula": "Y6RuRh5", "space_group": "Cmmm", "property": "surface energy and work function", "of": {"face": "(1 0 0)", "termination": "Y6RuRh5, with Y6RuRh5 at 2.41 Å beneath it as cut"}, "method": {"name": "r²SCAN on a slab", "program": "dft", "known_error": "In our r²SCAN tests, work functions were 0.2 eV too low on average and up to 0.7 (37 faces of 16 crystals), and five elements' mean surface energies within 21% of measurement; compounds' are untested."}, "notes": ["The surface stress is rough: in our test on one face of a metal, it went from 0.8 to 1.9 N/m with the mesh and the thickness.", "The cut breaks 20.3 Y–Rh (2.95 to 2.96 Å), 12.2 Y–Y (3.40 to 3.43 Å), 8.1 Rh–Rh (3.39 to 3.42 Å), 4.1 Ru–Rh (3.41 Å) and 4.1 Y–Ru (2.95 Å) bonds per nm², for the two new faces together.", "The slab is bare and stoichiometric. A learned potential (PET-OMat) chose its cut and starting positions, from which r²SCAN relaxed it. A reconstruction may have been missed, and no other thickness was tried."], "structure": {"cell": {"a": 4.823, "b": 14.459, "c": 6.83}, "sites": [["Y", "4k", 0, 0, 0.2485], ["Y", "8n", 0, 0.3341, 0.2492], ["Ru", "2b", 0.5, 0, 0], ["Rh", "2c", 0.5, 0, 0.5], ["Rh", "4i", 0, 0.1666, 0], ["Rh", "4j", 0, 0.1674, 0.5]], "relaxed_in": "r²SCAN", "starting_structure": "a calculated one from the Alexandria database", "slab": {"atoms": 60, "thickness_A": 12.1, "surface_cell": {"a": 6.83, "b": 14.46, "gamma": 90.0}}}, "values": {"surface_energy_J_per_m2": 1.52, "work_function_eV": 3.58, "tensile_surface_stress_averaged_over_directions_N_per_m": 2.2, "outer_atoms_move_out_from_slab_middle_A": {"Y": 0.06, "Ru": -0.2, "Rh": -0.21}}, "ground_state": {"method": "r²SCAN", "program": "dft", "energy_above_hull_meV_per_atom": 0, "magnetic_order": "none"}, "run_times": {"this_property": ["The learned potential PET-OMat, first guess at the structure, which DFT may not use (12 atoms): 7 s on 4 vCPUs (AMD EPYC).", "The learned potential PET-OMat, screening and relaxations of candidate slabs, 3 runs (at most 112 atoms): from 20 s (1 face) to 3.3 min (14 faces) on 16 vCPUs (AMD EPYC), summing to 4.5 min.", "r²SCAN relaxation in a fixed cell, 5 runs (cell with vacuum): from 41 s (24 atoms, 48 k-points, 5 steps) to 5.2 min (72 atoms, 16 k-points, 5 steps) on 16 vCPUs, summing to 14 min.", "r²SCAN single point, 9 runs: from 19 s (12 atoms, 864 k-points) to 8.8 min (72 atoms, 36 k-points, cell with vacuum) on 16 vCPUs, summing to 22 min.", "Together these used 11 vCPU-hours.", "These runs were for 5 cuts of its faces together."]}}